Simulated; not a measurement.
{"formula": "Rh3H8", "space_group": "Pm-3m", "property": "plasma frequency and Fermi velocity", "method": {"name": "r²SCAN", "program": "The DFT code and BoltzTraP2 26.3.1", "known_error": "In our tests on 28 metals, its plasma frequencies missed the measured ones by 13% in the median and were mostly too high, most of all in the magnets Fe and FeSn, at 1.7 and 2.6 times the measured."}, "notes": ["BoltzTraP2 interpolated the bands from 110 irreducible k-points. The sums over the Fermi surface are at 300 K, without spin–orbit coupling. The plasma frequency is Drude's, unscreened. All electrons are taken to have one mean free path λ, which isn't calculated. Correlations that make electrons heavier are left out."], "caution": "The crystal's structure or ground state is in some doubt; see the notes after the results.", "values": {"plasma_frequency_eV": 3.83, "rms_fermi_velocity_1e5_m_per_s": 3.65, "resistivity_times_mean_free_path_1e-16_ohm_m2": 13.5}, "structure": {"cell": {"a": 4.198}, "sites": [["Rh", "3c", 0, 0.5, 0.5], ["H", "8g", 0.2514, 0.2514, 0.2514]], "relaxed_in": "r²SCAN", "starting_structure": "a calculated one, made by putting other elements into a structure from the Materials Project or the Crystallography Open Database and relaxing it with the learned potential PET-OMat"}, "ground_state": {"method": "r²SCAN", "program": "dft", "energy_above_hull_meV_per_atom": 8, "magnetic_order": "none"}, "notes_on_the_results": {"notes": ["On their own k-mesh, these sums have 0.28 states per eV and atom at the Fermi level.", "The remaining notes are on the crystal's structure and ground state.", "The crystal lies 8 meV per atom above another structure of this formula, one from our own calculations in space group I4/mmm."]}, "run_times": {"this_property": ["r²SCAN single point with band energies, 2 runs (11 atoms, 686 k-points): 11 s (bands at 56 k-points) and 12 s (bands at 110 k-points) on 4 vCPUs (Intel Xeon).", "r²SCAN single point with band energies (11 atoms, 686 k-points, bands at 320 k-points): 9 s on 16 vCPUs (Intel Xeon).", "BoltzTraP2, band interpolation and Boltzmann transport, 2 runs (11 atoms, 2 bands): 5 s (56 irreducible k-points) and 8 s (110 irreducible k-points) on 4 vCPUs (Intel Xeon).", "Together these used 4.8 vCPU-minutes."]}}